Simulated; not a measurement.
{"material": "Ca₂In on GaAs(001)", "family": "metallic compounds on III–V and II–VI semiconductors", "design": {"semiconductor": "GaAs", "face": "(001)", "contact": "Ca2In"}, "name": "Ca₂In on GaAs(001)", "semiconductor": "GaAs", "semiconductor_face": "(001)", "contact": "Ca2In", "contact_structure": "relaxed from COD 7222694", "contact_space_group": "Pnma", "spin": "none, so any magnetic order is left out", "terminating_element": null, "segregated_element": null, "method": "Periodic cells of alternating semiconductor and contact, each with two interfaces and its own orientation of the contact, which takes the strain. The learned potential PET-MAD chose each cell's endings and arrangement. Our DFT code then relaxed all but the semiconductor's middle in r²SCAN (PAW, 480 eV). A barrier joins r²SCAN's Fermi level to the bulk's HSE06 band edges through the electrostatic potential in that middle, with spin–orbit coupling in the valence edge. It and the interface energy are means of the cell's two interfaces. The interface energy is against the bulk semiconductor and the strained contact, whose strain energy is the learned potential's, at the chemical potentials given, which are in the middle of any range that is left free, and against the pure element for any added atoms. That with no reservoir has each cell at the potentials that favour it least, of those that the two crystals allow. A relaxation has settled once its forces are under 0.12 eV/Å and the next step promises under 0.03 eV, or once they are under 0.35 eV/Å and two steps have gained under 0.03 eV.", "check_against_measurements": {"summary": "This method failed its comparison with measurements on such contacts. Against 47 published barriers of cleanly laid contacts on III–V crystals, nearly all pure metals and two on an antimony-covered face, it was 0.30 eV off (root mean square), and 0.19 eV too low on average. The difference between two contacts on one crystal was 0.22 eV off, which is worse than the 0.17 eV of predicting none, though the difference between two semiconductors under one metal did beat that. These compounds, the ordered alloys and interface energies are unchecked. So these values are this method's, and aren't known to be a real contact's.", "properties": {}}, "notes": ["arsenic's chemical potential is against its layers as r²SCAN relaxed them, which lie much further apart than in grey arsenic", "every interface is clean and at 0 K; the search lets the outer 3 to 4 Å of each crystal mix, which for a reactive metal can take up most or all of the contact, as that may be only 11 Å thick", "the search is short and can miss the lowest arrangement, and the barriers have no image lowering or band bending", "the k-mesh is shifted to leave out the zone's centre, so states at a band's very edge aren't sampled; a negative barrier means that the Fermi level lies in the band, and its size is rough", "VASP supplied the band edges' small steps from the k-mesh to the true extrema, and the spin–orbit shift"], "caution": "Some of these results are doubtful; see the notes after them.", "electron_barrier_eV": 0.06, "hole_barrier_eV": 1.17, "hse06_band_gap_eV": 1.23, "interface_energy_J_per_m2": -0.91, "interface_energy_with_no_reservoir_J_per_m2": -0.52, "values_are": "means over the cells", "cells_without_a_result": 0, "barrier_standard_error_eV": 0.14, "barrier_standard_error_is": "from the 0.14 eV by which such a contact's cells usually scatter", "chemical_potentials_against_the_elements_eV": {"Ga": -0.45, "As": -0.45, "Ca": -0.35, "In": -0.7}, "cells": [{"contact_face": "(001)", "contact_strains_percent": [3.2, -6.4], "area_angstrom2": 112.5, "formula": "As63Ca44Ga57In18", "electron_barrier_eV": 0.06, "hole_barrier_eV": 1.17, "interface_energy_J_per_m2": -0.91, "rough_electron_barriers_at_the_semiconductors_upper_and_lower_faces_from_the_field_in_its_middle_eV": [0.0, 0.12], "k_mesh": [4, 2, 1], "largest_force_eV_per_angstrom": 0.062, "relaxation_settled": true, "thickest_mixed_layer_angstrom": 4.7, "contact_atoms": 62, "contact_atoms_over_3.6_angstrom_from_the_semiconductors": 32, "structure_from_the_learned_potential": {"lattice_angstrom": [[4.01, 8.019, 0.0], [-12.029, 4.01, 0.0], [0.362, -1.501, 41.234]], "species": ["In", "Ca", "Ca", "In", "In", "As", "As", "Ca", "Ca", "Ca", "Ca", "Ca", "Ca", "As", "Ca", "As", "As", "As", "As", "Ga", "Ga", "Ga", "Ga", "Ga", "Ga", "Ga", "Ga", "Ca", "As", "As", "As", "As", "As", "As", "As", "Ga", "Ga", "Ga", "Ga", "Ga", "Ga", "Ga", "As", "As", "As", "As", "As", "As", "As", "Ga", "Ga", "Ga", "Ga", "Ga", "Ga", "Ga", "As", "As", "As", "As", "As", "As", "As", "Ga", "Ga", "Ga", "Ga", "Ga", "Ga", "Ga", "As", "As", "As", "As", "As", "As", "As", "Ga", "Ga", "Ga", "Ga", "Ga", "Ga", "Ga", "As", "As", "As", "As", "As", "As", "As", "Ga", "Ga", "Ga", "Ga", "Ga", "Ga", "Ga", "As", "As", "As", "As", "As", "As", "As", "Ga", "Ga", "Ga", "Ga", "Ga", "Ga", "Ga", "As", "As", "As", "As", "As", "As", "As", "Ca", "Ga", "Ga", "Ga", "Ga", "Ga", "Ga", "As", "As", "As", "Ca", "As", "As", "As", "Ca", "Ca", "Ca", "Ca", "Ca", "Ca", "Ga", "As", "In", "In", "Ca", "Ca", "In", "Ca", "Ca", "Ca", "In", "In", "In", "Ca", "Ca", "Ca", "Ca", "Ca", "Ca", "In", "In", "In", "Ca", "Ca", "Ca", "Ca", "Ca", "Ca", "In", "In", "In", "Ca", "Ca", "Ca", "Ca", "Ca", "Ca", "In", "In", "In", "Ca", "Ca", "Ca"], "cartesian_positions_angstrom": [[-3.317, 7.65, -15.732], [-1.73, 0.775, -15.451], [-8.433, 5.912, -15.018], [-4.112, 10.474, -14.98], [-9.034, 9.607, -15.166], [0.6, 1.941, -14.068], [-3.718, 1.846, -13.63], [-5.82, 3.877, -13.067], [-1.513, 3.818, -12.965], [-5.714, 8.096, -12.974], [-1.817, 7.965, -12.685], [-9.863, 4.044, -12.357], [-9.774, 7.936, -12.341], [-7.497, 5.993, -12.134], [2.265, 8.162, -12.069], [-3.902, 9.912, -11.564], [-3.626, 5.513, -11.604], [-7.88, 10.045, -11.467], [0.151, 5.952, -11.534], [-3.73, 2.525, -11.18], [-5.603, 5.884, -10.277], [0.892, 2.029, -10.303], [-5.942, 2.073, -10.064], [-5.919, 9.917, -9.962], [-1.779, 5.917, -9.935], [2.106, 6.022, -9.873], [-1.595, 2.184, -9.851], [-8.33, 5.996, -9.397], [-5.956, 7.87, -8.648], [-1.974, 8.033, -8.652], [-10.111, 3.94, -8.589], [1.897, 4.007, -8.524], [-6.06, 4.025, -8.582], [1.98, 8.098, -8.553], [-1.977, 4.056, -8.374], [-3.963, 7.964, -7.175], [-0.037, 8.044, -7.136], [3.964, 8.006, -7.117], [-8.039, 8.042, -7.093], [-4.063, 4.033, -7.079], [-8.099, 3.938, -7.077], [-0.015, 4.06, -6.964], [0.013, 1.984, -5.676], [0.01, 6.082, -5.649], [-8.025, 5.996, -5.703], [-8.014, 10.023, -5.69], [-4.024, 2.013, -5.697], [-4.014, 6.026, -5.683], [-4.013, 9.961, -5.711], [-6.015, 10.024, -4.253], [-10.024, 6.015, -4.253], [-6.015, 2.005, -4.253], [-6.015, 6.015, -4.253], [2.005, 6.015, -4.253], [-2.005, 2.005, -4.253], [-2.005, 6.015, -4.253], [-10.024, 4.01, -2.835], [2.005, 4.01, -2.835], [-6.015, 4.01, -2.835], [-6.015, 8.019, -2.835], [2.005, 8.019, -2.835], [-2.005, 4.01, -2.835], [-2.005, 8.019, -2.835], [-4.01, 8.019, -1.418], [-8.019, 4.01, -1.418], [0.0, 8.019, -1.418], [-4.01, 4.01, -1.418], [-8.019, 8.019, -1.418], [0.0, 0.0, -1.418], [0.0, 4.01, -1.418], [-4.01, 10.024, 0.0], [-8.019, 6.015, 0.0], [-4.01, 2.005, 0.0], [-4.01, 6.015, 0.0], [-8.019, 10.024, 0.0], [0.0, 2.005, 0.0], [0.0, 6.015, 0.0], [-2.005, 6.015, 1.418], [-6.015, 2.005, 1.418], [2.005, 6.015, 1.418], [-2.005, 2.005, 1.418], [-6.015, 6.015, 1.418], [-6.015, 10.024, 1.418], [-10.024, 6.015, 1.418], [-2.005, 8.019, 2.835], [-6.015, 4.01, 2.835], [2.005, 8.019, 2.835], [-2.005, 4.01, 2.835], [-6.015, 8.019, 2.835], [-10.024, 4.01, 2.835], [2.005, 4.01, 2.835], [0.0, 4.01, 4.253], [0.0, 8.019, 4.253], [-8.019, 8.019, 4.253], [0.0, 0.0, 4.253], [-4.01, 4.01, 4.253], [-4.01, 8.019, 4.253], [-8.019, 4.01, 4.253], [-0.011, 6.012, 5.683], [-4.069, 2.008, 5.664], [-8.045, 10.031, 5.705], [-0.008, 1.994, 5.736], [-3.991, 6.017, 5.7], [-4.019, 10.018, 5.673], [-7.94, 6.017, 5.652], [-9.882, 5.965, 7.044], [-2.042, 10.009, 7.097], [-2.146, 1.908, 7.085], [-6.013, 9.978, 7.078], [-5.981, 6.042, 7.121], [-1.987, 6.013, 7.112], [1.958, 6.013, 7.12], [-5.89, 4.003, 8.51], [-6.158, 8.015, 8.558], [2.056, 4.02, 8.571], [-2.051, 8.032, 8.561], [-9.979, 3.941, 8.518], [-1.936, 4.018, 8.596], [1.966, 7.958, 8.654], [0.004, 1.768, 9.059], [-7.924, 4.053, 9.783], [-4.12, 7.91, 9.849], [-0.057, 8.164, 9.97], [-3.93, 4.046, 9.999], [-8.086, 8.508, 10.172], [0.122, 4.378, 10.127], [-8.122, 6.028, 11.387], [-4.123, 10.022, 11.346], [-4.026, 6.042, 11.509], [-10.334, 3.906, 11.547], [0.119, 6.239, 11.631], [-4.025, 2.103, 11.664], [0.109, 2.393, 11.861], [2.166, 8.185, 12.296], [-6.165, 7.966, 12.481], [-2.188, 8.054, 12.415], [-6.067, 4.164, 12.332], [-9.756, 8.37, 12.816], [-1.941, 4.214, 12.667], [-8.289, 5.535, 13.892], [-7.665, 10.589, 13.835], [-4.468, 10.656, 14.009], [-0.226, 6.525, 14.556], [0.616, 1.551, 14.637], [-4.328, 1.8, 14.68], [-5.958, 6.045, 15.266], [-8.069, 4.14, 16.643], [-2.965, 5.793, 15.948], [2.509, 6.966, 16.085], [-3.18, 9.022, 16.162], [-1.966, 2.194, 16.595], [-9.013, 7.158, 16.18], [-4.868, 3.374, 17.809], [0.206, 4.446, 17.174], [-6.509, 9.262, 16.196], [-0.436, 7.909, 18.107], [-11.147, 5.064, 18.403], [-5.741, 6.614, 18.418], [-8.0, 4.401, 19.707], [-2.71, 5.632, 19.221], [2.551, 6.93, 19.365], [-3.566, 9.278, 19.484], [-2.047, 2.497, 19.768], [-8.846, 7.801, 19.483], [-5.171, 4.368, 21.246], [0.048, 5.586, 20.926], [-6.578, 10.96, 21.083], [-0.673, 9.17, 21.32], [0.752, 2.468, 21.525], [-6.039, 7.856, 21.385], [-8.29, 5.589, 22.579], [-2.935, 6.939, 22.243], [2.318, 8.251, 22.312], [-3.438, 10.254, 23.213], [-2.28, 3.523, 23.491], [-9.04, 8.906, 22.998], [-5.225, 4.246, 24.597], [0.059, 5.576, 24.333], [-6.51, 10.797, 24.395], [-0.625, 8.757, 24.89], [0.948, 2.207, 24.809], [-5.916, 7.423, 24.535]]}, "structure_relaxed_in_r2scan": {"lattice_angstrom": [[4.01, 8.019, 0.0], [-12.029, 4.01, 0.0], [0.365, -1.526, 41.343]], "species": ["In", "Ca", "Ca", "In", "In", "As", "As", "Ca", "Ca", "Ca", "Ca", "Ca", "Ca", "As", "Ca", "As", "As", "As", "As", "Ga", "Ga", "Ga", "Ga", "Ga", "Ga", "Ga", "Ga", "Ca", "As", "As", "As", "As", "As", "As", "As", "Ga", "Ga", "Ga", "Ga", "Ga", "Ga", "Ga", "As", "As", "As", "As", "As", "As", "As", "Ga", "Ga", "Ga", "Ga", "Ga", "Ga", "Ga", "As", "As", "As", "As", "As", "As", "As", "Ga", "Ga", "Ga", "Ga", "Ga", "Ga", "Ga", "As", "As", "As", "As", "As", "As", "As", "Ga", "Ga", "Ga", "Ga", "Ga", "Ga", "Ga", "As", "As", "As", "As", "As", "As", "As", "Ga", "Ga", "Ga", "Ga", "Ga", "Ga", "Ga", "As", "As", "As", "As", "As", "As", "As", "Ga", "Ga", "Ga", "Ga", "Ga", "Ga", "Ga", "As", "As", "As", "As", "As", "As", "As", "Ca", "Ga", "Ga", "Ga", "Ga", "Ga", "Ga", "As", "As", "As", "Ca", "As", "As", "As", "Ca", "Ca", "Ca", "Ca", "Ca", "Ca", "Ga", "As", "In", "In", "Ca", "Ca", "In", "Ca", "Ca", "Ca", "In", "In", "In", "Ca", "Ca", "Ca", "Ca", "Ca", "Ca", "In", "In", "In", "Ca", "Ca", "Ca", "Ca", "Ca", "Ca", "In", "In", "In", "Ca", "Ca", "Ca", "Ca", "Ca", "Ca", "In", "In", "In", "Ca", "Ca", "Ca"], "cartesian_positions_angstrom": [[-3.328, 7.637, -15.695], [-1.675, 0.763, -15.466], [-8.445, 5.944, -15.09], [-4.208, 10.576, -15.18], [-8.941, 9.597, -15.233], [0.615, 2.017, -14.038], [-3.727, 1.863, -13.654], [-5.913, 3.833, -13.154], [-1.533, 3.901, -13.176], [-5.747, 8.212, -13.081], [-1.822, 7.978, -12.68], [-9.833, 4.064, -12.405], [-9.749, 7.993, -12.398], [-7.444, 6.038, -12.16], [2.241, 8.167, -12.111], [-3.931, 9.898, -11.464], [-3.612, 5.393, -11.541], [-7.882, 10.093, -11.382], [0.142, 5.95, -11.48], [-3.728, 2.606, -11.197], [-5.609, 5.897, -10.307], [0.871, 2.029, -10.337], [-5.927, 2.077, -10.027], [-5.917, 9.93, -9.902], [-1.769, 5.895, -9.908], [2.11, 6.02, -9.845], [-1.614, 2.169, -9.85], [-8.349, 5.996, -9.446], [-5.976, 7.864, -8.615], [-1.972, 8.022, -8.62], [-10.1, 3.959, -8.538], [1.902, 3.997, -8.501], [-6.061, 4.046, -8.561], [1.983, 8.088, -8.523], [-1.961, 4.041, -8.346], [-3.971, 7.962, -7.17], [-0.028, 8.034, -7.128], [3.974, 7.997, -7.103], [-8.041, 8.031, -7.087], [-4.058, 4.037, -7.086], [-8.092, 3.951, -7.063], [0.008, 4.052, -6.953], [0.01, 1.979, -5.654], [0.005, 6.078, -5.628], [-8.024, 6.0, -5.676], [-8.017, 10.019, -5.671], [-4.024, 2.012, -5.685], [-4.01, 6.024, -5.664], [-4.01, 9.962, -5.696], [-6.015, 10.024, -4.253], [-10.024, 6.015, -4.253], [-6.015, 2.005, -4.253], [-6.015, 6.015, -4.253], [2.005, 6.015, -4.253], [-2.005, 2.005, -4.253], [-2.005, 6.015, -4.253], [-10.024, 4.01, -2.835], [2.005, 4.01, -2.835], [-6.015, 4.01, -2.835], [-6.015, 8.019, -2.835], [2.005, 8.019, -2.835], [-2.005, 4.01, -2.835], [-2.005, 8.019, -2.835], [-4.01, 8.019, -1.418], [-8.019, 4.01, -1.418], [0.0, 8.019, -1.418], [-4.01, 4.01, -1.418], [-8.019, 8.019, -1.418], [0.0, 0.0, -1.418], [0.0, 4.01, -1.418], [-4.01, 10.024, 0.0], [-8.019, 6.015, 0.0], [-4.01, 2.005, 0.0], [-4.01, 6.015, 0.0], [-8.019, 10.024, 0.0], [0.0, 2.005, 0.0], [0.0, 6.015, 0.0], [-2.005, 6.015, 1.418], [-6.015, 2.005, 1.418], [2.005, 6.015, 1.418], [-2.005, 2.005, 1.418], [-6.015, 6.015, 1.418], [-6.015, 10.024, 1.418], [-10.024, 6.015, 1.418], [-2.005, 8.019, 2.835], [-6.015, 4.01, 2.835], [2.005, 8.019, 2.835], [-2.005, 4.01, 2.835], [-6.015, 8.019, 2.835], [-10.024, 4.01, 2.835], [2.005, 4.01, 2.835], [0.0, 4.01, 4.253], [0.0, 8.019, 4.253], [-8.019, 8.019, 4.253], [0.0, 0.0, 4.253], [-4.01, 4.01, 4.253], [-4.01, 8.019, 4.253], [-8.019, 4.01, 4.253], [0.001, 6.016, 5.658], [-4.071, 2.011, 5.638], [-8.041, 10.029, 5.686], [-0.002, 1.993, 5.705], [-3.988, 6.018, 5.678], [-4.022, 10.022, 5.664], [-7.942, 6.013, 5.635], [-9.892, 5.959, 7.035], [-2.033, 10.02, 7.093], [-2.129, 1.914, 7.05], [-6.017, 9.988, 7.087], [-5.978, 6.04, 7.109], [-1.976, 6.012, 7.092], [1.964, 6.01, 7.11], [-5.881, 4.013, 8.49], [-6.142, 8.013, 8.531], [2.05, 3.994, 8.515], [-2.025, 8.032, 8.515], [-9.977, 3.942, 8.516], [-1.916, 4.003, 8.527], [1.96, 7.97, 8.593], [0.001, 1.736, 9.129], [-7.929, 4.048, 9.775], [-4.084, 7.961, 9.805], [-0.032, 8.151, 9.95], [-3.886, 4.06, 9.951], [-8.104, 8.444, 10.125], [0.118, 4.43, 10.063], [-8.145, 6.024, 11.335], [-4.125, 10.014, 11.313], [-3.966, 6.078, 11.411], [-10.325, 3.904, 11.667], [0.12, 6.25, 11.593], [-4.02, 2.164, 11.588], [0.09, 2.448, 11.874], [2.053, 8.282, 12.453], [-6.139, 7.981, 12.423], [-2.113, 8.1, 12.381], [-6.043, 4.248, 12.222], [-9.775, 8.44, 12.832], [-1.88, 4.348, 12.761], [-8.322, 5.518, 13.872], [-7.894, 10.629, 13.773], [-4.153, 10.638, 14.025], [-0.466, 7.013, 14.914], [0.622, 1.5, 14.653], [-4.459, 2.131, 14.652], [-6.005, 6.076, 15.213], [-8.094, 4.106, 16.661], [-3.054, 5.733, 16.126], [2.453, 6.898, 16.126], [-3.044, 8.965, 16.263], [-2.034, 2.182, 16.571], [-9.034, 7.158, 16.144], [-4.925, 3.354, 17.936], [0.129, 4.476, 17.203], [-6.473, 9.278, 15.96], [-0.416, 7.909, 18.191], [-11.153, 5.08, 18.4], [-5.782, 6.662, 18.417], [-8.005, 4.377, 19.726], [-2.758, 5.652, 19.317], [2.519, 6.935, 19.367], [-3.57, 9.244, 19.565], [-2.052, 2.531, 19.799], [-8.865, 7.827, 19.499], [-5.169, 4.427, 21.302], [0.049, 5.562, 20.954], [-6.586, 10.904, 20.992], [-0.646, 9.207, 21.406], [0.79, 2.475, 21.495], [-6.019, 7.847, 21.414], [-8.303, 5.569, 22.567], [-2.903, 6.924, 22.371], [2.374, 8.231, 22.328], [-3.438, 10.258, 23.142], [-2.288, 3.469, 23.569], [-9.035, 8.84, 23.034], [-5.224, 4.188, 24.632], [0.074, 5.5, 24.412], [-6.465, 10.593, 24.401], [-0.602, 8.729, 24.908], [0.941, 2.143, 24.813], [-5.917, 7.306, 24.512]]}}], "notes_on_the_results": {"notes": ["in cell 1 the two interfaces together are rich in the semiconductor's anions, as the search could choose among a face's endings and add atoms; a real contact with fewer to draw on could have another barrier", "at electron barriers under 0.23 eV the Fermi level is inside r²SCAN's own conduction band, whose electrons may hold the barrier up", "in its cell the two crystals have mixed, so the interface isn't abrupt: the barrier there is that of the mixed layer found, and not of the contact's own crystal and face, and the interface energy includes the heat of that reaction, as far as this thin cell and short search let it go", "the search could add or remove atoms at the chemical potentials given, as if from a reservoir, and the interface energy includes what that gained; had the two crystals been their only source, with pure elements left over, the same cells would give −0.52 J/m², or less if those elements reacted in turn", "the calculated gap is 0.2 to 0.4 eV narrower than the measured one"]}, "run_times": ["structure search with the learned potential PET-MAD (182 atoms): 868 s on 16 vCPUs (AMD EPYC).", "r²SCAN relaxation in our DFT code (182 atoms): 268 s on 60 vCPUs (AMD EPYC).", "r²SCAN single point in our DFT code (182 atoms): 484 s on 60 vCPUs (AMD EPYC)."]}